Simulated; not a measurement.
{"material": "amorphous Lu₂O₃ on monolayer WSe₂", "family": "amorphous insulators on monolayer channels", "design": {"channel": "WSe2", "host": "Lu", "guest": null, "share": 0.2, "nitrogen": 0}, "what": "one periodic stack of amorphous Lu₂O₃ and monolayer WSe₂, with two interfaces", "formula": "Lu48W12H8O76Se24", "method": "A stack is periodic, with one perfect trigonal prismatic sheet of 12 formula units between the two faces of a film of the insulator. The film was melted and quenched alone by the learned potential PET-MAD, with every mass set to 25 u, and four hydrogens on each face, which extra anions balance (two H₂O in an oxide). Restraints kept it within 21 Å, the anions apart, and each hydrogen on an anion near its face. That potential, with D3's dispersion, laid the sheet on the film and set the stack's height. Then r²SCAN+rVV10 relaxed its atoms for up to about eight steps at Γ, and r²SCAN at one other k-point lined up the sheet and the film's middle by the potentials at their atoms. The insulator's edges are medians over 6 cells of the glass alone, which PET-MAD quenched and r²SCAN relaxed. They are from PBE0 with 1/ε∞ of exact exchange, in one snapshot of PET-MAD's zero-point and 300 K vibrations. The sheet is cut from the 2H crystal, as r²SCAN+rVV10 relaxes that. Its edges are the free sheet's in HSE06, each moved as spin–orbit coupling moves r²SCAN's. The code is our DFT code, but for the crystal, the spin–orbit shifts and the glass's ε∞, which are VASP's.", "check_against_measurements": {"summary": "This method failed its check, against 20 barriers for holes by photoemission on MoS₂ and WS₂ of one or more layers. A change of insulator was 1.31 eV off (root mean square), where 0.5 was allowed and predicting no change gives 1.28. The values were 1.0 eV off, and the worst, one each of TiO₂ and ZnO, 2.5 eV. Three changes of channel on silica were 0.95 eV off, against 0.57. Six conduction edges by internal photoemission were from 0.4 eV too low to 1.4 eV too high. These figures are from before hydrogen was tethered to the anions in the melt. The channel's gap, which the barrier for electrons subtracts, is unchecked, as are the density, the permittivity and the bonds.", "properties": {}}, "caveats": ["The barriers rest on the dipoles of the film's faces, which the potential and the assumed amount of hydrogen set, and the standard errors leave that out. The potential feels no long-range field, and nothing keeps a film unpolarised. So a stack's barriers are for the film's middle, between faces whose own can differ by 2 eV. An insulator that is grown on a sheet may meet it quite differently, and its screening of the sheet's gap isn't included.", "A stack has a gap if r²SCAN gives it over 0.3 eV at its one k-point. The others are averaged in, and the mean is unsound if they are the majority.", "By our own rule, a cell is partly crystallised if its cations' strongest Bragg peak is over half a perfect crystal's. Glassy ones have 0.15 to 0.4 of it, and some lie between.", "The hybrid's gaps of these glasses can miss those of real films by about 2 eV either way. Silica's is 9.9 eV against a measured 8.9 (Afanas'ev and Stesmans, 2000).", "The quick quench leaves defects in some films, such as molecules of water, or silicon with under four anions."], "this_stack": {"electron_barrier_ev": 2.221, "hole_barrier_ev": 1.511, "r2scan_gap_at_one_k_point_ev": 1.844}, "mean_of_all_stacks": {"electron_barrier_ev": 2.285, "hole_barrier_ev": 1.447, "percent_with_a_gap": 100.0}, "partly_crystallised": false, "strongest_bragg_peak_of_the_cations": 0.238, "closest_pair_across_without_hydrogen": {"atoms": "Se–O", "angstrom": 3.07}, "hydrogens_on_no_anion": 0, "oxygens_with_two_or_more_hydrogens": 0, "quench_ps": 15.0, "structure_from_learned_potential": {"lattice_angstrom": [[11.424, 0.0, 0.0], [-5.712, 9.894, 0.0], [0.0, 0.0, 25.159]], "sites_fractional": [["W", 0.1828, 0.6556, 0.0576], ["Se", 0.8474, 0.3203, 0.9939], ["Se", 0.848, 0.3203, 0.1235], ["W", 0.3484, 0.9883, 0.0584], ["Se", 0.0147, 0.6552, 0.9921], ["Se", 0.0175, 0.6567, 0.1236], ["W", 0.1832, 0.1556, 0.0589], ["Se", 0.8486, 0.8221, 0.9919], ["Se", 0.8485, 0.8222, 0.1252], ["W", 0.3486, 0.4904, 0.0589], ["Se", 0.0153, 0.1546, 0.9929], ["Se", 0.0152, 0.1544, 0.1236], ["W", 0.5158, 0.8221, 0.0583], ["Se", 0.182, 0.4881, 0.9917], ["Se", 0.1813, 0.4895, 0.1246], ["W", 0.5162, 0.3233, 0.059], ["Se", 0.1813, 0.9875, 0.9931], ["Se", 0.1822, 0.9885, 0.1247], ["W", 0.6825, 0.6575, 0.0585], ["Se", 0.3515, 0.3255, 0.9938], ["Se", 0.3488, 0.3228, 0.1253], ["W", 0.8474, 0.9868, 0.0587], ["Se", 0.5152, 0.6554, 0.9921], ["Se", 0.5154, 0.6564, 0.1249], ["W", 0.68, 0.1523, 0.0585], ["Se", 0.3504, 0.8233, 0.9915], ["Se", 0.3485, 0.8218, 0.1242], ["W", 0.8492, 0.49, 0.0585], ["Se", 0.5149, 0.1559, 0.9923], ["Se", 0.5149, 0.1544, 0.1243], ["W", 0.0143, 0.8222, 0.0586], ["Se", 0.6825, 0.4898, 0.9928], ["Se", 0.684, 0.4918, 0.1242], ["W", 0.0168, 0.3225, 0.0584], ["Se", 0.6827, 0.9877, 0.9924], ["Se", 0.6813, 0.9878, 0.125], ["Lu", 0.9652, 0.4713, 0.4811], ["O", 0.5694, 0.161, 0.3783], ["O", 0.4299, 0.6949, 0.7044], ["Lu", 0.7663, 0.9903, 0.8197], ["Lu", 0.4396, 0.9572, 0.8641], ["O", 0.8727, 0.6972, 0.306], ["Lu", 0.5153, 0.0881, 0.7301], ["Lu", 0.0443, 0.6635, 0.5903], ["O", 0.8325, 0.4456, 0.3346], ["O", 0.4414, 0.5729, 0.4024], ["Lu", 0.4424, 0.5876, 0.6334], ["O", 0.7623, 0.8856, 0.6144], ["Lu", 0.1013, 0.4059, 0.8306], ["O", 0.9812, 0.2742, 0.4741], ["O", 0.2768, 0.9711, 0.3757], ["O", 0.2201, 0.1678, 0.8897], ["Lu", 0.3115, 0.7619, 0.6658], ["O", 0.0689, 0.0116, 0.4839], ["O", 0.2213, 0.5621, 0.6172], ["O", 0.9231, 0.4349, 0.5696], ["O", 0.0758, 0.9775, 0.2754], ["O", 0.9392, 0.833, 0.6679], ["O", 0.0397, 0.5653, 0.7991], ["O", 0.5261, 0.3885, 0.4464], ["Lu", 0.6917, 0.3848, 0.4038], ["O", 0.2365, 0.1857, 0.7863], ["O", 0.9442, 0.2076, 0.8095], ["O", 0.2448, 0.8583, 0.6072], ["O", 0.5746, 0.6087, 0.5655], ["O", 0.6477, 0.9974, 0.4289], ["O", 0.2654, 0.4528, 0.5218], ["Lu", 0.7749, 0.6992, 0.6172], ["O", 0.2335, 0.2677, 0.4307], ["O", 0.0186, 0.1853, 0.5795], ["Lu", 0.9712, 0.04, 0.6443], ["Lu", 0.1484, 0.2237, 0.5136], ["Lu", 0.9038, 0.8869, 0.329], ["O", 0.3041, 0.4646, 0.8552], ["O", 0.3744, 0.7789, 0.8206], ["Lu", 0.4197, 0.6254, 0.7873], ["O", 0.6648, 0.0287, 0.548], ["O", 0.2056, 0.4657, 0.7579], ["Lu", 0.1441, 0.1878, 0.2882], ["O", 0.0521, 0.2422, 0.6837], ["Lu", 0.3813, 0.2278, 0.6237], ["O", 0.5435, 0.2639, 0.6847], ["O", 0.7192, 0.8829, 0.3414], ["Lu", 0.2392, 0.3128, 0.7258], ["Lu", 0.6916, 0.0561, 0.3454], ["O", 0.8814, 0.3384, 0.6692], ["Lu", 0.2048, 0.8997, 0.2993], ["Lu", 0.6394, 0.8738, 0.697], ["O", 0.2235, 0.3996, 0.3325], ["O", 0.7397, 0.7981, 0.4729], ["O", 0.5414, 0.2023, 0.5822], ["O", 0.7823, 0.3238, 0.7653], ["O", 0.4696, 0.7193, 0.4875], ["Lu", 0.8504, 0.803, 0.7558], ["Lu", 0.905, 0.5169, 0.7245], ["O", 0.9976, 0.8403, 0.3933], ["Lu", 0.7357, 0.3366, 0.6186], ["O", 0.1601, 0.6995, 0.3176], ["Lu", 0.7378, 0.5101, 0.2766], ["Lu", 0.8757, 0.3169, 0.2808], ["Lu", 0.4996, 0.2322, 0.5033], ["O", 0.4518, 0.7741, 0.5914], ["O", 0.0348, 0.1037, 0.3584], ["Lu", 0.045, 0.3624, 0.6178], ["Lu", 0.9818, 0.6404, 0.3649], ["O", 0.5908, 0.3685, 0.8642], ["O", 0.4514, 0.4509, 0.77], ["Lu", 0.1431, 0.8984, 0.6842], ["O", 0.4303, 0.8097, 0.3739], ["O", 0.8778, 0.2271, 0.3557], ["O", 0.0938, 0.5134, 0.4062], ["O", 0.6283, 0.6549, 0.679], ["Lu", 0.5994, 0.4706, 0.7152], ["O", 0.5236, 0.9718, 0.6609], ["Lu", 0.7688, 0.1436, 0.4837], ["Lu", 0.5028, 0.1994, 0.3011], ["O", 0.9177, 0.7239, 0.5556], ["Lu", 0.2936, 0.6451, 0.5352], ["Lu", 0.6402, 0.8298, 0.5431], ["O", 0.6769, 0.1643, 0.278], ["O", 0.4175, 0.024, 0.4958], ["O", 0.3174, 0.1994, 0.3231], ["O", 0.7225, 0.2986, 0.4781], ["O", 0.384, 0.0086, 0.2554], ["O", 0.9068, 0.92, 0.8298], ["O", 0.7766, 0.5189, 0.6501], ["O", 0.6459, 0.7911, 0.7793], ["Lu", 0.4722, 0.9823, 0.5787], ["Lu", 0.4588, 0.5135, 0.491], ["O", 0.7846, 0.5909, 0.7572], ["Lu", 0.1945, 0.778, 0.792], ["O", 0.9126, 0.4058, 0.874], ["O", 0.5833, 0.4112, 0.3366], ["Lu", 0.7012, 0.2575, 0.8405], ["Lu", 0.9218, 0.7969, 0.4769], ["Lu", 0.2691, 0.6107, 0.3577], ["O", 0.3888, 0.394, 0.6615], ["O", 0.0007, 0.2371, 0.2465], ["O", 0.2279, 0.9047, 0.8563], ["Lu", 0.874, 0.2038, 0.732], ["O", 0.494, 0.1207, 0.8131], ["O", 0.1918, 0.095, 0.6576], ["Lu", 0.3961, 0.3829, 0.3726], ["O", 0.8712, 0.5711, 0.4391], ["O", 0.8791, 0.4747, 0.2311], ["O", 0.3524, 0.2672, 0.542], ["O", 0.6583, 0.0564, 0.8702], ["O", 0.6716, 0.0439, 0.7512], ["Lu", 0.3803, 0.331, 0.8423], ["Lu", 0.1191, 0.0067, 0.831], ["O", 0.314, 0.9055, 0.7265], ["O", 0.1219, 0.653, 0.5142], ["O", 0.0666, 0.8607, 0.7647], ["Lu", 0.0651, 0.3004, 0.3955], ["Lu", 0.1595, 0.0552, 0.4078], ["O", 0.0861, 0.6724, 0.6818], ["Lu", 0.5905, 0.7838, 0.4113], ["Lu", 0.4361, 0.9717, 0.4175], ["O", 0.562, 0.343, 0.2352], ["O", 0.8558, 0.9943, 0.7181], ["H", 0.9293, 0.5254, 0.2005], ["H", 0.5661, 0.3078, 0.201], ["H", 0.4406, 0.9864, 0.2347], ["H", 0.9864, 0.2141, 0.2092], ["H", 0.2082, 0.1589, 0.9273], ["H", 0.9741, 0.5292, 0.829], ["H", 0.6527, 0.4596, 0.8753], ["H", 0.9211, 0.4381, 0.9098]]}, "structure_after_r2scan": {"lattice_angstrom": [[11.424, 0.0, 0.0], [-5.712, 9.894, 0.0], [0.0, 0.0, 25.159]], "sites_fractional": [["W", 0.2193, 0.655, 0.0566], ["Se", 0.8859, 0.3195, 0.9917], ["Se", 0.8842, 0.3209, 0.1237], ["W", 0.3846, 0.9888, 0.0567], ["Se", 0.0525, 0.6555, 0.9904], ["Se", 0.0533, 0.6556, 0.123], ["W", 0.221, 0.1555, 0.0572], ["Se", 0.8867, 0.823, 0.9902], ["Se", 0.8856, 0.8207, 0.1237], ["W", 0.3854, 0.4892, 0.0569], ["Se", 0.0508, 0.1555, 0.9926], ["Se", 0.0533, 0.1543, 0.1234], ["W", 0.5538, 0.8229, 0.0565], ["Se", 0.2182, 0.4878, 0.9903], ["Se", 0.2201, 0.4902, 0.124], ["W", 0.5531, 0.3233, 0.0568], ["Se", 0.2186, 0.9891, 0.9903], ["Se", 0.2195, 0.9886, 0.1239], ["W", 0.7197, 0.656, 0.0563], ["Se", 0.3871, 0.3236, 0.9908], ["Se", 0.3867, 0.3231, 0.1236], ["W", 0.884, 0.9866, 0.0577], ["Se", 0.5522, 0.6552, 0.9899], ["Se", 0.5532, 0.6559, 0.123], ["W", 0.7189, 0.1531, 0.0571], ["Se", 0.3863, 0.8229, 0.9899], ["Se", 0.3862, 0.8224, 0.1227], ["W", 0.8859, 0.4882, 0.057], ["Se", 0.5529, 0.1559, 0.9903], ["Se", 0.5521, 0.1547, 0.1228], ["W", 0.0532, 0.8228, 0.057], ["Se", 0.72, 0.489, 0.9902], ["Se", 0.7203, 0.4907, 0.1225], ["W", 0.0531, 0.3234, 0.0581], ["Se", 0.7205, 0.9883, 0.9901], ["Se", 0.7183, 0.9875, 0.1242], ["Lu", 0.9553, 0.471, 0.4821], ["O", 0.5602, 0.1632, 0.3763], ["O", 0.4181, 0.6947, 0.7059], ["Lu", 0.752, 0.9859, 0.8211], ["Lu", 0.4275, 0.9525, 0.8643], ["O", 0.8822, 0.7039, 0.3038], ["Lu", 0.5034, 0.0879, 0.7306], ["Lu", 0.0323, 0.6654, 0.591], ["O", 0.827, 0.4482, 0.3354], ["O", 0.4293, 0.5733, 0.4014], ["Lu", 0.4299, 0.5858, 0.6345], ["O", 0.7485, 0.8852, 0.6164], ["Lu", 0.0899, 0.4057, 0.831], ["O", 0.9707, 0.2744, 0.4747], ["O", 0.2658, 0.9722, 0.3729], ["O", 0.2252, 0.1582, 0.8939], ["Lu", 0.2982, 0.7593, 0.6665], ["O", 0.0588, 0.011, 0.4848], ["O", 0.2116, 0.5599, 0.6184], ["O", 0.9139, 0.4357, 0.5699], ["O", 0.0664, 0.9805, 0.2745], ["O", 0.9282, 0.8326, 0.6687], ["O", 0.0262, 0.5598, 0.7981], ["O", 0.5153, 0.3882, 0.4456], ["Lu", 0.6824, 0.3845, 0.4039], ["O", 0.2235, 0.1824, 0.7872], ["O", 0.926, 0.2091, 0.8123], ["O", 0.2345, 0.8609, 0.6083], ["O", 0.5625, 0.6078, 0.5665], ["O", 0.6364, 0.9988, 0.4278], ["O", 0.2496, 0.4504, 0.5217], ["Lu", 0.7622, 0.6983, 0.6183], ["O", 0.2232, 0.2666, 0.431], ["O", 0.0081, 0.1842, 0.5806], ["Lu", 0.9584, 0.039, 0.6462], ["Lu", 0.1365, 0.223, 0.5144], ["Lu", 0.896, 0.8871, 0.3294], ["O", 0.2884, 0.4529, 0.8583], ["O", 0.3596, 0.7714, 0.8222], ["Lu", 0.4112, 0.6252, 0.7875], ["O", 0.6509, 0.027, 0.5474], ["O", 0.1945, 0.4615, 0.7595], ["Lu", 0.1342, 0.1899, 0.2887], ["O", 0.0386, 0.2414, 0.6852], ["Lu", 0.3684, 0.2264, 0.6243], ["O", 0.5281, 0.2622, 0.6847], ["O", 0.7098, 0.8808, 0.3415], ["Lu", 0.2268, 0.3084, 0.7262], ["Lu", 0.6818, 0.0543, 0.3445], ["O", 0.8679, 0.3364, 0.6694], ["Lu", 0.1915, 0.8966, 0.297], ["Lu", 0.6267, 0.8739, 0.697], ["O", 0.2111, 0.3989, 0.3332], ["O", 0.7301, 0.8019, 0.4737], ["O", 0.529, 0.2009, 0.582], ["O", 0.765, 0.3211, 0.7646], ["O", 0.4579, 0.7162, 0.4879], ["Lu", 0.8381, 0.8013, 0.7565], ["Lu", 0.8917, 0.5149, 0.724], ["O", 0.9874, 0.8386, 0.3944], ["Lu", 0.7256, 0.3369, 0.6175], ["O", 0.1519, 0.6978, 0.3167], ["Lu", 0.7361, 0.5159, 0.278], ["Lu", 0.8678, 0.3181, 0.2813], ["Lu", 0.4872, 0.2304, 0.5031], ["O", 0.4397, 0.7739, 0.5921], ["O", 0.0252, 0.1018, 0.3591], ["Lu", 0.0341, 0.362, 0.6188], ["Lu", 0.9786, 0.6414, 0.3672], ["O", 0.5859, 0.3698, 0.8636], ["O", 0.4387, 0.4478, 0.7709], ["Lu", 0.1326, 0.8991, 0.6857], ["O", 0.4209, 0.8106, 0.3736], ["O", 0.8692, 0.2256, 0.3549], ["O", 0.084, 0.5152, 0.4065], ["O", 0.6158, 0.6537, 0.6804], ["Lu", 0.5873, 0.469, 0.7158], ["O", 0.512, 0.9725, 0.6617], ["Lu", 0.7564, 0.1423, 0.4838], ["Lu", 0.4951, 0.2026, 0.2993], ["O", 0.9029, 0.7219, 0.556], ["Lu", 0.2814, 0.6436, 0.5358], ["Lu", 0.6277, 0.829, 0.5443], ["O", 0.6701, 0.1651, 0.2763], ["O", 0.4028, 0.0229, 0.4946], ["O", 0.3125, 0.2072, 0.3194], ["O", 0.7095, 0.2976, 0.4788], ["O", 0.3736, 0.009, 0.2544], ["O", 0.896, 0.9199, 0.8317], ["O", 0.7645, 0.5176, 0.6503], ["O", 0.6333, 0.7875, 0.7811], ["Lu", 0.4587, 0.9814, 0.5796], ["Lu", 0.4446, 0.5083, 0.4929], ["O", 0.7729, 0.5897, 0.7575], ["Lu", 0.1804, 0.7733, 0.7931], ["O", 0.8973, 0.4087, 0.8757], ["O", 0.5774, 0.4157, 0.3359], ["Lu", 0.6918, 0.2535, 0.8405], ["Lu", 0.9092, 0.7957, 0.4776], ["Lu", 0.2607, 0.6095, 0.358], ["O", 0.3756, 0.3922, 0.6619], ["O", 0.0004, 0.2496, 0.2445], ["O", 0.2147, 0.8984, 0.8582], ["Lu", 0.8606, 0.202, 0.7333], ["O", 0.4822, 0.1176, 0.8144], ["O", 0.1797, 0.0963, 0.6597], ["Lu", 0.3879, 0.3837, 0.3729], ["O", 0.8606, 0.5699, 0.44], ["O", 0.8723, 0.4758, 0.2279], ["O", 0.345, 0.2745, 0.5419], ["O", 0.6454, 0.0512, 0.8736], ["O", 0.6573, 0.0411, 0.7537], ["Lu", 0.3713, 0.3261, 0.8423], ["Lu", 0.1081, 0.0033, 0.8325], ["O", 0.3021, 0.9024, 0.7285], ["O", 0.1107, 0.6539, 0.515], ["O", 0.0547, 0.8592, 0.7665], ["Lu", 0.0547, 0.2992, 0.3962], ["Lu", 0.1496, 0.0535, 0.4089], ["O", 0.0735, 0.6714, 0.6816], ["Lu", 0.5799, 0.7832, 0.4123], ["Lu", 0.4255, 0.9734, 0.4161], ["O", 0.5716, 0.3469, 0.2326], ["O", 0.843, 0.993, 0.7204], ["H", 0.9593, 0.5554, 0.2226], ["H", 0.5967, 0.3136, 0.2021], ["H", 0.4354, 0.9878, 0.2366], ["H", 0.9822, 0.2254, 0.2076], ["H", 0.1782, 0.1834, 0.919], ["H", 0.9582, 0.5232, 0.8272], ["H", 0.6508, 0.4653, 0.8654], ["H", 0.906, 0.4625, 0.9064]]}, "definitions": "The barrier for holes is the channel's valence edge less the insulator's, and that for electrons is the insulator's conduction edge less the channel's. By our own rule, the glass's valence edge passes over one filled level for every 20 anions, which in oxides usually puts it 0.2 to 0.7 eV under the highest, and with nitrogen can put it further. Its conduction edge passes over up to as many empty levels that are spread over fewer than ten atoms.", "run_times": ["r²SCAN and HSE06 on the channel in our DFT code, 2 runs (3 to 12 atoms): 24 to 45 s each on 16 vCPUs (AMD EPYC, Intel Xeon).", "melt, quench and vibrations of the glass with PET-MAD, 6 runs (100 atoms): 776 to 1,995 s each on 4 vCPUs (AMD EPYC, Intel Xeon).", "r²SCAN relaxation of the glass in our DFT code, 6 runs (100 atoms): 135 to 831 s each on 16 vCPUs (AMD EPYC).", "levels of the glass in our DFT code, once with HSE06 and twice with dielectric-dependent PBE0, 6 runs (100 atoms): 531 to 915 s each on 16 vCPUs (AMD EPYC, Intel Xeon).", "melt and quench of the film with PET-MAD, 16 runs (132 atoms): 751 to 2,851 s each on 4 vCPUs (AMD EPYC, Intel Xeon).", "relaxation of the sheet on the film with PET-MAD and D3, 16 runs (168 atoms): 379 to 707 s each on 4 vCPUs (AMD EPYC).", "r²SCAN+rVV10 relaxation of the stack in our DFT code, 16 runs (168 atoms): 121 to 255 s each on 16 vCPUs (AMD EPYC, Intel Xeon)."]}